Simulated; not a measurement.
{"formula": "CsTm(SeO3)Cl2", "space_group": "P2_1/c", "property": "refractive index and optical absorption", "method": {"name": "r²SCAN by independent particles, moved to HSE06's gap, without excitons, local fields, phonons or spin–orbit coupling", "program": "our DFT code", "known_error": "We have no test with 4f electrons held in the core, and in our tests on 54 other crystals with direct gaps over 1.2 eV, it missed the refractive index measured below the gap by 3% on average."}, "notes": ["The 4f electrons of Tm are held in the core, so every transition from or to them is missing, and the real crystal can absorb light below these onsets.", "Coordinates of k are in the reciprocal axes of the conventional cell.", "The remaining notes are on the crystal's structure and ground state.", "Tm is calculated as trivalent, with its 4f electrons held in the core, so their moment and levels are left out. Its PAW file is pslibrary's, regenerated with an added f projector that was set by agreement with VASP.", "Tm's empty 4f level may really lie below the conduction band, and narrow the gap.", "The gap in r²SCAN is usually too narrow, unless a real 4f level lies inside it."], "values": {"refractive_index_at_long_wavelengths": 1.67, "electronic_permittivity": 2.8, "refractive_index_at_589_nm": 1.69, "refractive_index_at_589_nm_by_polarisation": {"at 26° from c": 1.67, "along b": 1.68, "at 13° from a": 1.73}, "birefringence_at_long_wavelengths": 0.053, "birefringence_at_589_nm": 0.057, "abbe_number": 45, "onset_of_direct_absorption_at_1_per_μm_eV": 6.03, "onset_above_band_gap_eV": 0.05, "onset_of_direct_absorption_at_10_per_μm_eV": 6.42, "direct_absorption_at_589_nm_per_μm": 0, "efficiency_of_an_ideal_solar_cell_0.5_μm_thick_by_direct_absorption_percent": 0.0}, "structure": {"cell": {"a": 6.568, "b": 6.87, "c": 17.923, "beta": 102.55}, "sites": [["Cs", "4e", 0.2471, 0.2069, 0.0564], ["Tm", "4e", 0.136, 0.6696, 0.2573], ["Se", "4e", 0.3621, 0.1753, 0.2928], ["Cl", "4e", 0.1184, 0.6844, 0.1109], ["Cl", "4e", 0.2278, 0.6473, 0.4061], ["O", "4e", 0.1774, 0.1541, 0.754], ["O", "4e", 0.183, -0.0074, 0.265], ["O", "4e", 0.4867, 0.6643, 0.271]], "relaxed_in": "r²SCAN", "starting_structure": "a measured one from the Crystallography Open Database"}, "ground_state": {"method": "r²SCAN", "program": "our DFT code", "energy_above_hull_meV_per_atom": 0, "magnetic_order_without_4f_moments": "none"}, "notes_on_the_results": {"notes": ["Every transition is moved up by 1.02 eV, which makes the least direct gap 6.03 eV, as in HSE06. The band gap in HSE06 is 5.98 eV, and without phonons nothing is absorbed between the two.", "The transition across r²SCAN's least direct gap, at a point near k = (0.26, 0.14, 0.05), is weak: its Kane energy 2|p|²/m is 0.10 eV, as a mean over polarisations. Several states lie at each end, and the Kane energy is summed over those at one end. The first transition at that point whose mean Kane energy is 1 eV or more lies 1.17 eV higher.", "Some polarisation reaches 1 per μm at 6.03 eV, and at 6.11 eV all of them do, a spread of 0.08 eV. The first polarisation lies along b and the last at 14° from c, 90° apart.", "Up to 13 eV, the mean ε₂, smoothed by 0.1 eV, has 6 peaks, of which the lowest in energy and the most prominent are 1.1 at 6.6 eV, 2.4 at 7.3 eV, 3.1 at 8.5 eV and 3.4 at 10.7 eV.", "The onsets share the error of HSE06's gap. In our tests on crystals other than halides to which it gave 4 to 6 eV, HSE06 missed 14 measured band gaps by 0.4 eV on average, nearly always too narrow, and 28 edges of absorption by as much, either way."]}, "run_times": {"this_property": ["Our DFT code, HSE06 single point with band energies (32 atoms, 9 k-points, bands at 9 k-points): 12 min on 16 vCPUs (AMD EPYC).", "Our DFT code, r²SCAN single point with independent-particle optics (32 atoms, 24 k-points, 12-point k-mesh for the optics, 300 bands, k·p interpolation between the k-points): 44 s on 16 vCPUs (AMD EPYC).", "Our DFT code, r²SCAN single point with independent-particle optics (32 atoms, 24 k-points, 1 k-point for the optics, 101 empty bands): 38 s on 16 vCPUs (AMD EPYC).", "Together these used 3.6 vCPU-hours."]}}